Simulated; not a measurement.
{"formula": "Zr5Pd9P7", "space_group": "Amm2", "property": "electric field gradients and quadrupole couplings", "method": {"name": "r²SCAN", "program": "dft", "known_error": "In our tests on 74 crystals, 83 quadrupole couplings of various elements lay typically 10% from the measured ones, and within 25% four times in five, though small ones can be far off."}, "notes": ["The gradients are for atoms at rest. Vzz is the tensor's principal value of largest size. A coupling is the size of eQVzz/h, for the isotope's tabulated quadrupole moment Q (Stone, IAEA, INDC(NDS)-0833, 2021). A site's number counts its element's sites in the structure's order."], "caution": "Some of these results are doubtful; see the notes after them.", "values": {"sites": {"Zr1": {"Vzz_1e21_V_per_m2": 3.83, "asymmetry": 0.63, "Vzz_axis": "along b", "isotope": "91Zr", "quadrupole_coupling_size_MHz": 16.3, "highest_NQR_line_MHz": 4.58}, "Zr2": {"Vzz_1e21_V_per_m2": -3.37, "asymmetry": 0.71, "Vzz_axis": "towards a neighbouring Pd", "isotope": "91Zr", "quadrupole_coupling_size_MHz": 14.3, "highest_NQR_line_MHz": 3.97}, "Zr3": {"Vzz_1e21_V_per_m2": -3.45, "asymmetry": 0.52, "Vzz_axis": "towards a neighbouring P", "isotope": "91Zr", "quadrupole_coupling_size_MHz": 14.7, "highest_NQR_line_MHz": 4.2}, "Pd1": {"Vzz_1e21_V_per_m2": null}, "Pd2": {"Vzz_1e21_V_per_m2": null}, "Pd3": {"Vzz_1e21_V_per_m2": null}, "Pd4": {"Vzz_1e21_V_per_m2": null}, "Pd5": {"Vzz_1e21_V_per_m2": null}, "P1": {"Vzz_1e21_V_per_m2": 4.93, "asymmetry": 0.47}, "P2": {"Vzz_1e21_V_per_m2": 4.07, "asymmetry": 0.28}, "P3": {"Vzz_1e21_V_per_m2": 5.36, "asymmetry": 0.03}, "P4": {"Vzz_1e21_V_per_m2": -6.73, "asymmetry": 0.66}}}, "structure": {"cell": {"a": 3.829, "b": 26.478, "c": 6.519}, "sites": [["Zr", "2a", 0, 0, 0], ["Zr", "4d", 0, 0.0888, 0.384], ["Zr", "4e", 0.5, 0.2287, 0.7895], ["Pd", "2b", 0.5, 0, 0.3557], ["Pd", "4d", 0, 0.1393, 0.8316], ["Pd", "4d", 0, 0.1968, 0.459], ["Pd", "4e", 0.5, 0.0586, 0.7331], ["Pd", "4e", 0.5, 0.1581, 0.1754], ["P", "2a", 0, 0, 0.6012], ["P", "4d", 0, 0.214, 0.0758], ["P", "4e", 0.5, 0.0682, 0.0986], ["P", "4e", 0.5, 0.144, 0.5872]], "relaxed_in": "r²SCAN", "starting_structure": "a measured one from the Crystallography Open Database"}, "ground_state": {"method": "r²SCAN", "program": "dft", "energy_above_hull_meV_per_atom": 0, "magnetic_order": "none"}, "notes_on_the_results": {"notes": ["In 10²¹ V/m², Vzz comes out as +3.1 (asymmetry 0.61) at Pd1, −1.8 (asymmetry 0.50) at Pd2, +1.34 (asymmetry 0.67) at Pd3, −4.39 (asymmetry 0.16) at Pd4 and −3.01 (asymmetry 0.41) at Pd5. That isn't given as a value, since it's what is left of large parts that cancel, on which our codes have disagreed.", "At P1, P2, P3 and P4, a coarser mesh of k-points may change the gradient by up to a quarter, or by 0.04 × 10²¹ V/m² where it is small."]}, "run_times": {"this_property": ["r²SCAN single point with electric field gradients, 2 runs (21 atoms): 23 s (256 k-points) and 47 s (560 k-points) on 16 vCPUs (AMD EPYC)."]}}